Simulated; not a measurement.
{"material": "amorphous SiO₂/largely crystalline HfO₂ with an oxide layer of 50% Ge and 50% Ho", "family": "dipole layers between amorphous silica and largely crystalline hafnia", "design": {"dopant": "Ho", "codopant": "Ge", "share": 50}, "added_cations_1e14_per_cm2": {"Ge": 3.63, "Ho": 3.63}, "method": "Learned potentials made this structure. NEP89 quenched the two films, and PET-MAD relaxed them, and then, with every mass set to 25 u, melted the middle of the stack at 5000 K, held it at 3200 K for 4.5 ps, cooled it to 1400 K in 9 ps and then to 100 K, and relaxed it. r²SCAN in our DFT code at 500 eV (PAW, Γ point, dipole correction) then relaxed it for up to 12 steps, towards 0.12 eV/Å. Atoms tagged 0 stayed where the potentials put them, and those tagged 2 moved as one body. The undoped stacks' and crystalline oxides' values were calculated beforehand in our DFT code, with the same PAW files. A threshold shift is the vacuum step of a blank, which is the same stack with a layer of HfO₂, less this stack's. The learned potential is poor for open 4f shells, so it melted Y in place of Ho, and only the DFT relaxation tells the two apart. There Ho is trivalent, with its 4f electrons held in the core, so their levels are left out of the gap.", "check_against_measurements": "This method missed its check: for six elements, differences between mean shifts were 0.32 V off, where 0.25 was allowed and predicting no change gives 0.44. That supports a large change's direction, and not its size. The other quantities are unchecked. No measured shift was compared for Ge. No measured shift was compared for Ho.", "limits": "There is no silicon channel, gate metal or fixed charge, and the layer was put at the interface by hand. The potentials have no explicit long-range electrostatics. PET-MAD's energies favour large dipoles more than r²SCAN's do, so it probably exaggerates differences between layers. The slab's free faces can set its gap. The melt's height is fixed by an assumed volume for each oxide, which the added thickness mostly repeats.", "note": "This is one small glass. Its step scatters from glass to glass by 0.6 to 1.2 V, depending on the layer, so only the mean of many is a prediction. A state's shares are as our DFT code divides it among the atoms, and another division would give other shares.", "caution": "Some of these results are doubtful; see the notes after them.", "zero_of_the_shifts": "The blank only adds HfO₂ to HfO₂, which should shift nothing, yet its vacuum step lies 0.26 ± 0.05 V from that of the stack with no layer, for an unknown cause. So the zero of these shifts is unsure by about that much, and those from the blank were mostly more negative than the measured ones. This layer's mean shift is negative from the blank and positive from the stack with no layer, so the calculation doesn't show which way it moves a threshold.", "threshold_shift_of_all_cells_V": {"mean": -0.225, "standard_error": 0.069, "cells": 126, "mean_from_the_stack_with_no_layer": 0.033}, "r2SCAN": {"vacuum_step_hafnia_less_silica_eV": -1.421, "slab_gap_eV": 3.765, "highest_filled_state_shares": {"Si": 0.0, "O": 0.94, "Hf": 0.04, "Ho": 0.02, "Ge": 0.0}, "lowest_empty_state_shares": {"Si": 0.0, "O": 0.5, "Hf": 0.49, "Ho": 0.0, "Ge": 0.01}, "threshold_shift_V": 0.26, "largest_force_left_eV_per_angstrom": 0.094, "dopants": {"Ge": {"effective_coordination_number": 3.95, "oxygen_bond_angstrom": 1.757, "share_of_its_oxygens_on_Si": 0.14, "share_of_its_oxygens_on_Hf": 0.57}, "Ho": {"effective_coordination_number": 5.06, "oxygen_bond_angstrom": 2.236, "share_of_its_oxygens_on_Si": 0.33, "share_of_its_oxygens_on_Hf": 0.61}}, "Si_O_Si_bridges": 42, "oxygens_on_one_Si": 12, "O_O_bonds": 0}, "structure_from_the_learned_potentials": {"cell_angstrom": [10.5, 10.5, 30.0], "elements": "Si Si O O Si O Si O Si Si O O O O O O Si O O Si O O Si O O O O O Si O O O O Si O O Si Si O O Si O Si Si O O Si Si O O O O O O Si O O O O O O O Si O O Si O Si Si O O Si O O O O O O Hf O Hf O O O Hf O O O O O O O Hf O O Hf O O O Hf O Hf Hf Hf Hf O Hf O Hf Hf O Hf O O O O O Hf O O Hf Hf O O Hf Hf O O O O O O O O O Hf Hf O O O Hf O Hf Hf O O Ho O O Ge O Ho Ho O Ge Ho O O Ge O O O O O O Ge", "tags": "0101000011100001110111100100111111100110000111000101011000111001111011102221111221112111112212221111212212212112212121122121211112111222112111121111111111111111111111", "positions_angstrom": [[4.026, 0.804, 6.396], [8.55, 6.229, 11.652], [7.85, 9.579, 5.55], [8.072, 6.248, 10.1], [6.425, 9.243, 6.308], [7.815, 1.216, 8.764], [9.622, 6.257, 6.226], [5.628, 2.714, 9.044], [4.731, 8.587, 12.59], [1.815, 3.302, 10.393], [5.384, 1.959, 17.831], [0.784, 2.546, 5.705], [5.471, 4.987, 5.757], [0.204, 5.222, 5.525], [9.85, 6.064, 7.844], [5.925, 8.792, 11.522], [7.193, 2.548, 9.451], [2.027, 9.934, 9.832], [6.724, 6.075, 7.818], [7.113, 5.35, 9.181], [0.487, 4.17, 9.959], [3.329, 3.941, 10.291], [1.044, 6.718, 11.184], [9.876, 7.841, 5.878], [8.093, 5.905, 5.716], [5.196, 9.198, 14.02], [2.8, 4.302, 5.645], [1.184, 4.244, 7.718], [6.19, 0.894, 16.882], [7.331, 2.621, 11.061], [1.146, 6.532, 9.558], [2.02, 1.972, 9.515], [7.85, 4.952, 12.374], [4.64, 3.998, 9.354], [5.698, 5.082, 9.969], [3.598, 0.368, 7.93], [8.024, 10.09, 8.674], [3.122, 5.987, 13.27], [8.125, 7.67, 12.254], [4.524, 2.376, 6.24], [1.084, 0.961, 6.009], [5.212, 10.276, 5.924], [9.383, 9.387, 6.12], [7.538, 9.082, 11.657], [10.149, 6.118, 11.741], [3.435, 9.388, 12.047], [1.238, 4.073, 6.106], [2.177, 0.593, 8.718], [4.113, 4.438, 7.897], [6.04, 3.189, 13.3], [6.049, 7.687, 5.909], [4.308, 7.072, 12.989], [2.629, 0.649, 5.528], [8.113, 9.465, 10.171], [7.465, 3.37, 12.502], [6.734, 9.429, 7.91], [9.28, 9.691, 7.725], [1.032, 0.646, 7.596], [7.871, 3.922, 8.873], [1.416, 2.991, 11.912], [3.851, 4.614, 13.689], [10.432, 10.447, 5.427], [4.257, 4.004, 6.34], [7.898, 10.224, 12.72], [9.174, 4.558, 15.637], [1.839, 1.798, 12.917], [1.265, 0.368, 12.272], [0.467, 5.274, 8.738], [1.953, 9.66, 11.429], [1.113, 8.287, 11.594], [3.426, 1.69, 12.994], [6.55, 6.152, 6.223], [5.508, 9.87, 23.761], [7.974, 8.451, 22.418], [2.958, 9.994, 23.874], [9.25, 7.833, 17.095], [6.054, 4.61, 15.818], [0.124, 1.342, 21.813], [8.18, 0.891, 14.333], [10.481, 10.022, 23.917], [9.81, 1.447, 23.564], [2.572, 0.795, 17.754], [0.284, 8.284, 21.93], [4.085, 2.596, 19.813], [9.576, 4.785, 23.431], [0.295, 4.806, 21.842], [7.442, 6.783, 15.363], [9.642, 5.947, 19.674], [2.386, 10.356, 15.163], [8.067, 2.302, 20.284], [3.069, 6.651, 23.802], [7.998, 4.599, 22.247], [6.091, 1.766, 19.794], [0.573, 3.11, 23.711], [8.442, 6.477, 23.892], [6.729, 10.055, 22.191], [6.273, 10.234, 20.184], [3.721, 8.969, 19.139], [5.38, 5.093, 21.797], [0.783, 4.866, 19.108], [5.537, 1.395, 21.955], [2.854, 6.896, 18.231], [4.213, 8.334, 23.312], [1.902, 3.106, 22.185], [5.5, 8.295, 19.659], [2.725, 8.36, 21.898], [1.614, 10.057, 22.268], [1.186, 5.837, 17.358], [4.264, 1.147, 23.565], [10.21, 1.799, 19.798], [4.57, 6.504, 19.354], [9.635, 8.126, 23.469], [0.382, 6.537, 23.773], [5.491, 8.268, 21.69], [2.803, 4.899, 21.958], [6.192, 3.911, 19.628], [5.79, 1.838, 24.573], [4.374, 4.61, 20.089], [6.662, 8.117, 18.068], [8.66, 3.057, 24.273], [6.939, 6.426, 22.375], [3.368, 2.683, 17.71], [8.048, 0.967, 22.843], [3.17, 4.606, 18.397], [4.332, 5.034, 23.466], [8.121, 4.472, 19.769], [1.336, 3.041, 20.093], [1.378, 10.412, 20.188], [1.846, 6.326, 20.038], [3.489, 3.111, 23.636], [10.275, 7.371, 14.559], [7.194, 6.646, 20.346], [9.676, 3.55, 18.864], [5.561, 6.863, 23.749], [2.743, 1.242, 22.044], [1.696, 6.561, 22.204], [9.114, 10.035, 17.381], [1.586, 8.517, 17.914], [6.021, 4.39, 24.253], [10.447, 0.893, 18.104], [0.964, 1.094, 16.053], [7.966, 9.419, 15.482], [8.492, 7.434, 18.887], [6.85, 2.904, 23.333], [4.096, 2.732, 15.688], [7.728, 5.414, 17.932], [0.784, 4.609, 15.444], [1.127, 2.242, 14.332], [2.101, 6.263, 14.488], [8.876, 7.876, 15.353], [2.258, 5.916, 11.895], [5.68, 8.17, 15.991], [4.274, 0.628, 14.57], [6.51, 1.398, 15.352], [7.689, 5.18, 16.187], [1.64, 8.272, 15.56], [3.714, 7.416, 16.516], [8.546, 2.551, 13.348], [2.24, 9.897, 18.786], [9.022, 9.269, 19.257], [5.176, 10.181, 16.615], [0.14, 9.717, 16.084], [9.428, 1.29, 15.762], [7.459, 0.695, 17.84], [1.518, 3.029, 16.874], [5.058, 3.79, 14.619]]}, "structure_after_r2SCAN": {"cell_angstrom": [10.5, 10.5, 30.0], "elements": "Si Si O O Si O Si O Si Si O O O O O O Si O O Si O O Si O O O O O Si O O O O Si O O Si Si O O Si O Si Si O O Si Si O O O O O O Si O O O O O O O Si O O Si O Si Si O O Si O O O O O O Hf O Hf O O O Hf O O O O O O O Hf O O Hf O O O Hf O Hf Hf Hf Hf O Hf O Hf Hf O Hf O O O O O Hf O O Hf Hf O O Hf Hf O O O O O O O O O Hf Hf O O O Hf O Hf Hf O O Ho O O Ge O Ho Ho O Ge Ho O O Ge O O O O O O Ge", "tags": "0101000011100001110111100100111111100110000111000101011000111001111011102221111221112111112212221111212212212112212121122121211112111222112111121111111111111111111111", "positions_angstrom": [[4.026, 0.804, 6.396], [8.595, 6.21, 11.638], [7.85, 9.579, 5.55], [8.099, 6.23, 10.093], [6.425, 9.243, 6.308], [7.815, 1.216, 8.764], [9.622, 6.257, 6.226], [5.628, 2.714, 9.044], [4.806, 8.513, 12.525], [1.835, 3.303, 10.374], [5.596, 1.876, 17.735], [0.784, 2.546, 5.705], [5.471, 4.987, 5.757], [0.204, 5.222, 5.525], [9.85, 6.064, 7.844], [5.982, 8.736, 11.442], [7.203, 2.556, 9.418], [2.055, 9.934, 9.832], [6.724, 6.075, 7.818], [7.125, 5.348, 9.172], [0.496, 4.164, 9.962], [3.342, 3.949, 10.282], [1.082, 6.704, 11.174], [9.876, 7.841, 5.878], [8.093, 5.905, 5.716], [5.295, 9.136, 13.94], [2.8, 4.302, 5.645], [1.184, 4.244, 7.718], [6.412, 0.829, 16.784], [7.409, 2.618, 11.015], [1.179, 6.516, 9.547], [2.034, 1.979, 9.494], [7.901, 4.938, 12.374], [4.652, 4.003, 9.349], [5.717, 5.078, 9.968], [3.598, 0.368, 7.93], [8.024, 10.09, 8.674], [3.248, 5.913, 13.203], [8.188, 7.659, 12.243], [4.524, 2.376, 6.24], [1.084, 0.961, 6.009], [5.212, 10.276, 5.924], [9.383, 9.387, 6.12], [7.582, 9.054, 11.617], [10.191, 6.088, 11.718], [3.477, 9.274, 12.009], [1.238, 4.073, 6.106], [2.177, 0.593, 8.718], [4.113, 4.438, 7.897], [6.169, 3.084, 13.247], [6.049, 7.687, 5.909], [4.442, 6.981, 12.913], [2.629, 0.649, 5.528], [8.166, 9.44, 10.146], [7.579, 3.338, 12.451], [6.734, 9.429, 7.91], [9.28, 9.691, 7.725], [1.032, 0.646, 7.596], [7.873, 3.926, 8.828], [1.501, 2.955, 11.899], [3.984, 4.527, 13.589], [10.432, 10.447, 5.427], [4.257, 4.004, 6.34], [7.919, 10.22, 12.659], [9.415, 4.519, 15.508], [1.991, 1.764, 12.873], [1.356, 0.332, 12.291], [0.467, 5.274, 8.738], [1.999, 9.62, 11.418], [1.118, 8.273, 11.571], [3.574, 1.607, 12.903], [6.55, 6.152, 6.223], [5.836, 9.826, 23.624], [8.302, 8.407, 22.282], [3.287, 9.95, 23.738], [9.496, 7.781, 16.951], [6.263, 4.603, 15.69], [0.452, 1.314, 21.681], [8.376, 0.871, 14.242], [10.81, 9.978, 23.781], [10.138, 1.404, 23.428], [2.841, 0.736, 17.66], [0.607, 8.223, 21.798], [4.373, 2.569, 19.739], [9.905, 4.741, 23.295], [0.621, 4.752, 21.703], [7.686, 6.748, 15.237], [9.921, 5.885, 19.547], [2.626, 10.308, 15.102], [8.367, 2.244, 20.164], [3.398, 6.608, 23.665], [8.326, 4.555, 22.111], [6.378, 1.717, 19.668], [0.902, 3.066, 23.574], [8.771, 6.433, 23.756], [7.058, 10.012, 22.055], [6.557, 10.184, 20.058], [4.011, 8.903, 19.001], [5.722, 5.025, 21.667], [1.076, 4.815, 18.999], [5.866, 1.351, 21.819], [3.157, 6.835, 18.096], [4.541, 8.29, 23.176], [2.231, 3.062, 22.049], [5.801, 8.25, 19.527], [3.054, 8.317, 21.762], [1.943, 10.013, 22.131], [1.458, 5.772, 17.252], [4.593, 1.104, 23.429], [10.513, 1.752, 19.678], [4.855, 6.467, 19.248], [9.963, 8.082, 23.333], [0.711, 6.493, 23.637], [5.811, 8.224, 21.563], [3.132, 4.855, 21.821], [6.49, 3.851, 19.478], [6.119, 1.794, 24.436], [4.689, 4.575, 19.962], [6.929, 8.05, 17.916], [8.989, 3.013, 24.137], [7.267, 6.382, 22.238], [3.6, 2.64, 17.642], [8.377, 0.923, 22.707], [3.494, 4.575, 18.262], [4.661, 4.991, 23.33], [8.416, 4.405, 19.625], [1.658, 2.978, 19.944], [1.682, 10.34, 20.067], [2.143, 6.271, 19.914], [3.818, 3.068, 23.499], [10.53, 7.401, 14.421], [7.481, 6.612, 20.208], [9.98, 3.493, 18.751], [5.89, 6.82, 23.612], [3.071, 1.199, 21.907], [2.025, 6.517, 22.067], [9.347, 9.983, 17.263], [1.86, 8.446, 17.78], [6.35, 4.346, 24.116], [10.702, 0.823, 17.994], [1.2, 1.042, 15.987], [8.183, 9.38, 15.376], [8.778, 7.365, 18.744], [7.179, 2.86, 23.197], [4.297, 2.682, 15.615], [8.005, 5.345, 17.795], [1.027, 4.534, 15.387], [1.36, 2.238, 14.315], [2.29, 6.19, 14.465], [9.114, 7.853, 15.209], [2.313, 5.914, 11.874], [5.927, 8.12, 15.863], [4.481, 0.596, 14.481], [6.728, 1.362, 15.27], [7.922, 5.141, 16.044], [1.876, 8.234, 15.47], [3.982, 7.362, 16.382], [8.702, 2.539, 13.264], [2.526, 9.818, 18.655], [9.266, 9.206, 19.133], [5.423, 10.106, 16.501], [0.379, 9.659, 15.988], [9.665, 1.212, 15.653], [7.696, 0.658, 17.73], [1.748, 2.987, 16.841], [5.22, 3.76, 14.544]]}, "notes_on_the_results": {"known_limit": "Where our DFT code holds a lanthanide's 4f shell in the core, it uses pslibrary's PAW files with an added f projector. That projector was set by agreement with VASP, so a repeat in VASP isn't wholly independent. "}, "run_times": ["melt and quench of 2 cells with the learned potential PET-MAD, 64 runs (166 atoms): 2,345 to 5,804 s each on 4 vCPUs (AMD EPYC, Intel Xeon).", "r²SCAN relaxation in our DFT code, 127 runs (166 atoms): 104 to 1,293 s each on 16 vCPUs (AMD EPYC, Intel Xeon).", "HSE06 single point in our DFT code, 4 runs (166 atoms): 643 to 992 s each on 16 vCPUs (AMD EPYC)."]}